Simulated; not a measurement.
{"formula": "Y2Pd9Sn", "space_group": "P4/mmm", "property": "electric field gradients and quadrupole couplings", "method": {"name": "r²SCAN", "program": "our DFT code", "known_error": "In our tests on 74 crystals, 83 quadrupole couplings of various elements lay typically 10% from the measured ones, and within 25% four times in five, though small ones can be far off."}, "notes": ["The gradients are for atoms at rest. Vzz is the tensor's principal value of largest size. A coupling is the size of eQVzz/h, for the isotope's tabulated quadrupole moment Q (Stone, IAEA, INDC(NDS)-0833, 2021). A site's number counts its element's sites in the structure's order.", "Spin–orbit coupling is left out, which can move the gradients at and beside Sn. In our tests it moved some heavy elements' by next to nothing, and Bi's in Bi₂Se₃ by over half."], "caution": "Some of these results are doubtful; see the notes after them.", "structure": {"cell": {"a": 4.08, "c": 12.105}, "sites": [["Y", "2g", 0, 0, 0.3308], ["Pd", "1c", 0.5, 0.5, 0], ["Pd", "2e", 0, 0.5, 0.5], ["Pd", "2h", 0.5, 0.5, 0.3289], ["Pd", "4i", 0, 0.5, 0.1589], ["Sn", "1a", 0, 0, 0]], "relaxed_in": "r²SCAN", "starting_structure": "a calculated one from the Alexandria database"}, "values": {"sites": {"Y": {"Vzz_1e21_V_per_m2": 0.51, "asymmetry": 0.0}, "Pd1": {"Vzz_1e21_V_per_m2": -7.51, "asymmetry": 0.0, "Vzz_axis": "along c", "isotope": "105Pd", "quadrupole_coupling_size_MHz": 120, "highest_NQR_line_MHz": 36.0}, "Pd2": {"Vzz_1e21_V_per_m2": -10.5, "asymmetry": 0.05, "Vzz_axis": "at right angles to c", "isotope": "105Pd", "quadrupole_coupling_size_MHz": 167, "highest_NQR_line_MHz": 50.1}, "Pd3": {"Vzz_1e21_V_per_m2": -10.8, "asymmetry": 0.0, "Vzz_axis": "along c", "isotope": "105Pd", "quadrupole_coupling_size_MHz": 172, "highest_NQR_line_MHz": 51.6}, "Pd4": {"Vzz_1e21_V_per_m2": -8.81, "asymmetry": 0.02, "Vzz_axis": "at right angles to c", "isotope": "105Pd", "quadrupole_coupling_size_MHz": 141, "highest_NQR_line_MHz": 42.2}, "Sn": {"Vzz_1e21_V_per_m2": -2.39, "asymmetry": 0.0}}}, "ground_state": {"method": "r²SCAN", "program": "our DFT code", "energy_above_hull_meV_per_atom": 5, "magnetic_order": "none"}, "notes_on_the_results": {"notes": ["By Löwdin's projections, Pd2's d orbitals hold 9.39 electrons, and dxy + dx²−y² − (dxz + dyz)/2 − dz² is −0.02, with z along the axis of Vzz; Pd3's d orbitals hold 9.37 electrons, and dxy + dx²−y² − (dxz + dyz)/2 − dz² is −0.02, with z along the axis of Vzz; Pd4's d orbitals hold 9.38 electrons, and dxy + dx²−y² − (dxz + dyz)/2 − dz² is −0.03, with z along the axis of Vzz. These counts move charge from anions to cations, so they compare only between sites with like neighbours, and to about 0.03 electron. A positive imbalance makes Vzz more positive, but uneven p orbitals, which aren't counted, often outweigh it.", "The gradient at Pd1, Pd2, Pd3 and Pd4 is what is left of large parts that cancel. In our repeats of gradients over 0.3 × 10²¹ V/m² that passed our other checks, our DFT code's and VASP's sizes differed by over a quarter at 3 of 36 sites of Pd and 12 of 55 of Pt.", "At Y and Sn, a coarser mesh of k-points may change the gradient by up to a quarter, or by 0.04 × 10²¹ V/m² where it is small."]}, "run_times": {"this_property": ["Our DFT code, r²SCAN single point with electric field gradients (12 atoms, 968 k-points): 15 s on 16 vCPUs (AMD EPYC).", "Our DFT code, r²SCAN single point with electric field gradients (12 atoms, 432 k-points): 26 s on 4 vCPUs (AMD EPYC).", "Our DFT code, r²SCAN single point (12 atoms, 432 k-points): 34 s on 4 vCPUs (AMD EPYC).", "Together these used 8.0 vCPU-minutes."]}}